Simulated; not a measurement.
{"formula": "Y2MoO6", "space_group": "P4_2/mnm", "property": "surface energy and band edges", "of": {"face": "(1 0 0)", "termination": "O, with 2 O at 0.21 Å beneath it as cut"}, "method": {"name": "r²SCAN on a slab, with HSE06 for the band edges that are marked so", "program": "dft", "known_error": "In our tests on ten faces, ionisation energies were on average 0.4 eV off in HSE06 and 0.8 in r²SCAN, and up to 1.1 and 1.7 too low (MgO), and seven faces' affinities 0.3 and 0.4 eV off on average, and up to 0.9 and 1.2; the surface energy is untested."}, "notes": ["The band edges are the crystal's own, and leave out the face's states in the gap.", "The cut breaks 8.2 Y–O (2.23 Å) and 4.1 Mo–O (1.92 Å) bonds per nm², for the two new faces together.", "The slab is bare and stoichiometric. A learned potential (PET-OMat) chose its cut and starting positions, from which r²SCAN relaxed it, with its middle held. A reconstruction may have been missed.", "The remaining notes are on the crystal's structure and ground state.", "The gap in r²SCAN is typically 20 to 30% too narrow, by our tests."], "caution": "The crystal's structure or ground state is in some doubt; see the notes after the results.", "values": {"surface_energy_J_per_m2": 0.94, "ionisation_energy_eV": 7.51, "electron_affinity_eV": 5.2, "ionisation_energy_hse06_eV": 8.26, "electron_affinity_hse06_eV": 5.0, "gap_at_face_eV": 2.08, "filled_surface_states_above_valence_top_eV": 0.23, "tensile_surface_stress_averaged_over_directions_N_per_m": -0.1, "outer_atoms_move_out_from_slab_middle_A": {"O": 0.03}}, "structure": {"cell": {"a": 4.953, "c": 9.892}, "sites": [["Y", "4e", 0, 0, 0.3319], ["Mo", "2a", 0, 0, 0], ["O", "4f", 0.2741, 0.2741, 0], ["O", "8j", 0.3159, 0.3159, 0.3553]], "relaxed_in": "r²SCAN", "starting_structure": "a calculated one from the Alexandria database", "slab": {"atoms": 90, "thickness_A": 24.8, "surface_cell": {"a": 4.95, "b": 9.89, "gamma": 90.0}}}, "ground_state": {"method": "r²SCAN", "program": "dft", "energy_above_hull_meV_per_atom": 127, "magnetic_order": "none"}, "notes_on_the_results": {"notes": ["The remaining notes are on the crystal's structure and ground state.", "The crystal lies 127 meV per atom above another structure of this formula, a measured one (COD 1533443) in space group C2/c."]}, "run_times": {"this_property": ["The learned potential PET-OMat, first guess at the structure, which DFT may not use (18 atoms): 19 s on 4 vCPUs (AMD EPYC).", "The learned potential PET-OMat, screening and relaxations of candidate slabs, 3 runs (at most 128 atoms): from 90 s (1 face) to 13 min (13 faces) on 16 vCPUs (AMD EPYC), summing to 17 min.", "r²SCAN relaxation in a fixed cell, 6 runs (cell with vacuum): from 14 s (54 atoms, 6 k-points, 6 steps) to 2.7 min (108 atoms, 9 k-points, 8 steps) on 16 vCPUs (Intel Xeon), summing to 7.8 min.", "r²SCAN single point, 7 runs (cell with vacuum): from 17 s (54 atoms, 9 k-points) to 2.0 min (108 atoms, 9 k-points) on 16 vCPUs (Intel Xeon), summing to 5.2 min.", "r²SCAN single point, 5 runs: from 10 s (18 atoms, 75 k-points) to 46 s (54 atoms, 6 k-points, cell with vacuum) on 4 vCPUs (Intel Xeon), summing to 2.0 min.", "r²SCAN single point with band energies, 3 runs (cell with vacuum): from 70 s (90 atoms, 9 k-points, bands at 14 k-points) to 3.2 min (108 atoms, 9 k-points, bands at 20 k-points) on 16 vCPUs (Intel Xeon), summing to 5.9 min.", "r²SCAN single point with band energies (18 atoms, 75 k-points, bands at 1 k-point): 12 s on 4 vCPUs (Intel Xeon).", "HSE06 single point with band energies (18 atoms, 75 k-points, bands at 2 k-points): 41 s on 16 vCPUs (Intel Xeon).", "HSE06 single point, 3 runs (cell with vacuum): from 64 s (54 atoms, 4 k-points) to 2.0 min (54 atoms, 6 k-points) on 16 vCPUs (Intel Xeon), summing to 4.7 min.", "Together these used 11 vCPU-hours.", "These runs were for 3 cuts of its faces together."]}}